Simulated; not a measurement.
{"formula": "Co3Rh", "space_group": "Pmm2", "property": "relaxed structure and formation energy", "method": {"name": "r²SCAN", "program": "dft", "known_error": "On magnetic metals in our tests, it missed measured formation enthalpies by 0.08 eV per atom and volumes by 2% on average. Its competing phases and elements may have used any of our builds. Put on one zero, their energies agreed within 0.13 meV per atom in nine of ten, but about one magnetic run in fifty ended in another state."}, "notes": ["A learned potential took the relaxation's first steps, and DFT finished it. No distortion of lower symmetry was looked for, except any that an order of spins or orbitals brings, so the crystal may be unstable against one.", "The hull is built from a list of measured and predicted phases of these elements, in the same method. Most of those were relaxed by a learned potential and then loosely by DFT, which in a few left the potential's cell as it was.", "In our tests the cohesive energies of 22 transition metals missed by 0.4 eV per atom on average, and a compound carries its elements' errors in proportion.", "The states at the Fermi level are averaged over about 0.1 eV.", "A label such as Co1 counts that element's sites, in the structure's order.", "The formation energy is relative to ferromagnetic fcc Co (lower in r²SCAN than its usual form) and fcc Rh.", "r²SCAN puts the magnetic metals Cr, Fe and Co too low in energy beside many of their compounds, so one that has been made can seem unstable, most of all where that element is among its competing phases. In our tests, the formation energies of CoSb, Co₂P, Zr₂Co, HfCo₂, FeGe, FeSi and Cr₃Si lay about 0.1 to 0.2 eV per atom above measured ones, but those of Pt's alloys with Cr or Fe (CrPt₃, FePt, FePt₃ and Fe₃Pt) lay about as far below.", "The calculation leaves out spin–orbit coupling, which is strong on Rh, and can change or remove the moments, and with them the order and any gap.", "r²SCAN can give a metal moments that are too large, or that the real one lacks, and can choose the wrong order."], "values": {"formation_energy_eV_per_atom": 0.029, "energy_above_hull_meV_per_atom": 45, "cohesive_energy_eV_per_atom": 4.88, "band_gap_eV": 0.0, "states_at_fermi_level_per_eV_per_atom": 0.65, "unenhanced_sommerfeld_coefficient_mJ_per_K2_per_mol_of_atoms": 1.54, "density_g_per_cm3": 9.85, "volume_Å3_per_atom": 11.79, "magnetic_order": "ferromagnetic", "kind_of_order_is_decided_in_this_method": true, "net_moment_μB_per_formula_unit": 6.59, "dimensions_of_bonding": 3, "is_polar": true, "nearest_neighbours_Å": {"Co–Co": 2.44, "Co–Rh": 2.51}, "neighbours": {"Co1": "8 Co at 2.44 to 2.69 Å and 4 Rh at 2.51 Å [anticuboctahedron]", "Co2": "8 Co (4 at 2.48, 2 at 2.57 and 2 at 2.69 Å) and 4 Rh (2 at 2.52 and 2 at 2.56 Å) [anticuboctahedron]", "Co3": "10 Co at 2.44 to 2.69 Å and 2 Rh at 2.63 Å [anticuboctahedron]", "Rh": "10 Co at 2.51 to 2.63 Å and 2 Rh at 2.69 Å [anticuboctahedron]"}, "lowest_mixture_of_other_formulas": [{"formula": "Co7Rh6", "space_group": "R-3m", "share_of_atoms": 0.542, "formation_energy_eV_per_atom": -0.029, "structure_is_from": "our own calculations"}, {"formula": "Co", "share_of_atoms": 0.458}], "energy_above_that_mixture_meV_per_atom": 45}, "structure": {"cell": {"a": 2.685, "b": 4.073, "c": 4.311}, "sites": [["Co", "1a", 0, 0, 0], ["Co", "1b", 0, 0.5, 0.3636], ["Co", "1c", 0.5, 0, 0.4723], ["Rh", "1d", 0.5, 0.5, 0.8586]], "relaxed_in": "r²SCAN", "before_relaxation": {"source": "a calculated one from the Alexandria database", "space_group": "Pmm2", "cell": {"a": 2.603, "b": 4.127, "c": 4.445}, "sites": [["Co", "1a", 0, 0, 0], ["Co", "1b", 0, 0.5, 0.3261], ["Co", "1c", 0.5, 0, 0.4801], ["Rh", "1d", 0.5, 0.5, 0.827]]}}, "notes_on_the_results": {"notes": ["Another structure of this formula, one built by analogy with a form of RhIr₃, in space group Pm-3m, lies 27 meV per atom below the crystal. That structure has a formation energy of 0.002 eV per atom and 11.9 Å³ per atom, and is listed with 4 atoms in its primitive cell. On its own mesh of k-points, that structure's gap is zero in r²SCAN."]}, "run_times": {"relaxation_and_ground_state": ["The learned potential PET-OMat, first guess at the structure, which DFT may not use (4 atoms): 11 s on 4 vCPUs (AMD EPYC).", "r²SCAN single point, 39 runs: from 5 s (4 atoms, 180 k-points, spin-polarised) to 76 s (8 atoms, 324 k-points, spin-polarised, light settings) on 4 vCPUs, summing to 16 min.", "r²SCAN single point, 3 runs (8 atoms, spin-polarised): from 15 s (360 k-points, light settings) to 37 s (7×7×7 k-mesh, light settings) on 16 vCPUs (Intel Xeon), summing to 70 s.", "r²SCAN relaxation, 6 runs (spin-polarised): from 24 s (8 atoms, 420 k-points, 9 steps) to 55 s (4 atoms, 4,356 k-points, 7 steps) on 16 vCPUs (Intel Xeon), summing to 4.0 min.", "r²SCAN single point with band energies (4 atoms, 4,356 k-points, bands at 714 k-points, spin-polarised): 39 s on 16 vCPUs (Intel Xeon).", "Together these used 2.7 vCPU-hours."]}}